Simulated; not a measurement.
{"formula": "Na2ZnSn2S6", "space_group": "Fdd2", "property": "relaxed structure and ground state", "method": {"name": "vdW-DF-cx", "program": "VASP 6.6.1", "in_general": "The crystal is relaxed with density functional theory in VASP, a plane-wave PAW code, using vdW-DF-cx, a nonlocal van der Waals functional, with spin. DFT starts from a learned potential's guess (PET-MAD or PET-OMat) where that lies near the starting structure, and from the starting structure too where the guess goes far. A few collinear magnetic orders are tried wherever a moment survives, and the relaxation keeps the starting symmetry unless such an order lowers it. All this is at 0 K, for perfectly ordered crystals, without zero-point energy, spin–orbit coupling or a Hubbard U. VASP gives the energies, forces and stresses, and our own optimiser moves the atoms and the cell, with the stress corrected for the finite cutoff."}, "values": {"volume_Å3_per_atom": 25.19, "density_g_per_cm3": 3.24, "formation_energy_eV_per_atom": -0.728, "band_gap_eV": 1.68, "least_direct_gap_eV": 1.68, "magnetic_order": "none"}, "structure": {"cell": {"a": 13.03, "b": 23.382, "c": 7.276}, "sites": [["Na", "16b", 0.0802, 0.201, 0], ["Zn", "8a", 0, 0, 0.2343], ["Sn", "16b", 0.1224, 0.111, 0.5095], ["S", "16b", 0.0334, 0.42, 0.551], ["S", "16b", 0.0547, 0.3613, 0.0725], ["S", "16b", 0.1045, 0.2638, 0.6688]], "relaxed_in": "vdW-DF-cx", "starting_structure": "a measured one from the Crystallography Open Database", "before_relaxation": {"space_group": "Fdd2", "cell": {"a": 12.951, "b": 23.58, "c": 7.285}, "sites": [["Na", "16b", 0.0803, 0.2028, 0], ["Zn", "8a", 0, 0, 0.2381], ["Sn", "16b", 0.1234, 0.1115, 0.511], ["S", "16b", 0.0374, 0.4209, 0.5546], ["S", "16b", 0.0545, 0.364, 0.0696], ["S", "16b", 0.1035, 0.266, 0.6728]]}}, "measured": ["Measured at an unlisted temperature: a = 12.951 Å, b = 23.580 Å and c = 7.285 Å (Yohannan and Vidyasagar, Journal of Solid State Chemistry, 2016; COD 1561496). The relaxed volume is 0.4% smaller. In the measured cell, the relaxed fractional coordinates put every atom within 0.08 Å of its measured place."], "notes_on_the_results": {"notes": ["Relaxed Na₂ZnSn₂S₆: space group Fdd2, 22 atoms in the primitive cell, 25.19 Å³ per atom, 3.24 g/cm³", "Neighbours: Na has 5 S at 2.82 to 3.21 Å [2 more S at 3.80 to 3.86 Å]. Zn has 4 S (2 at 2.34 and 2 at 2.35 Å) [ZnS₄ tetrahedron]. Sn has 4 S at 2.38 to 2.47 Å [SnS₄ tetrahedron, angles 101 to 117°]. S1 has 1 Zn at 2.34 Å, 1 Sn at 2.39 Å (Zn–S–Sn 101°) and 2 Na at 2.91 and 3.21 Å. S2 has 2 Sn at 2.44 and 2.47 Å (101° apart) and 1 Na at 2.88 Å. S3 has 1 Zn at 2.35 Å, 1 Sn at 2.38 Å (Zn–S–Sn 101°) and 2 Na at 2.82 and 2.84 Å. The shortest Na–Sn distance is 3.61 Å, Zn–Sn 3.65 Å and Sn–Sn 3.79 Å.", "Formation energy: −0.728 eV per atom, from bcc Na (space group Im-3m), hcp Zn (space group P6_3/mmc), white Sn (space group I4_1/amd; vdW-DF-cx puts this form 56 meV per atom lower than grey Sn) and orthorhombic S₈ (space group Fddd).", "Magnetism: no moments survive from a start with parallel spins.", "Band gap (vdW-DF-cx): 1.68 eV, direct, at Γ."]}, "run_times": {"this_calculation": ["VASP, vdW-DF-cx single point, 2 runs (22 atoms): 2.0 min (12 k-points, spin-polarised, light settings) and 3.3 min (48 k-points) on 32 vCPUs (AMD EPYC).", "The learned potential PET-OMat, finite-difference Hessian to precondition DFT's relaxation (22 atoms): 12 s on 4 vCPUs (AMD EPYC).", "VASP, vdW-DF-cx relaxation (22 atoms, 12 k-points, 3 steps): 3.7 min on 32 vCPUs (AMD EPYC).", "VASP, vdW-DF-cx single point with band energies (22 atoms, 20 k-points, bands at 42 k-points): 7.1 min on 32 vCPUs (AMD EPYC).", "Together these used 8.6 vCPU-hours."]}}